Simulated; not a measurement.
{"formula": "C2H10N2O12S4Zn3", "space_group": "C2/c", "property": "phonon spectrum", "method": {"name": "harmonic phonons by finite displacements in r²SCAN+rVV10", "program": "The DFT code for the forces and phonopy 4.13 for the interpolation, with our own scripts for the force constants and sums", "known_error": "In our tests of r²SCAN on insulators without moments, the highest optical frequency at Γ, without any longitudinal shift, was typically 1.3% from the measured one (91 crystals) and the entropy at 298 K 1.2% (62), with nine in ten within about 6 and 4%, but one soft polar mode was 30% too low."}, "notes": ["The force constants are from frozen waves at 6 distinct wavevectors, on a superlattice that is at least 15 Å across.", "The LO–TO splitting is from Born charges and ε∞ found by perturbation theory with r²SCAN.", "The optical frequencies at Γ are without the shift of the longitudinal modes.", "The sums over the modes are given whether or not the crystal survives to each temperature, and leave out anharmonicity and thermal expansion.", "An instability between the calculated wavevectors could be missed, as could a weak one to a uniform strain.", "The Debye temperature is that of a Debye spectrum with the same mean frequency, and can lie far from the usual one, which rests on the sound waves.", "The dispersion's lines are in the reciprocal axes of the conventional cell, and run from Γ up to the wave that doubles the primitive cell. A point with * is interpolated, which is least sure for the lowest branches, and can make a real mode imaginary. At ζ = 0 the longitudinal modes have their shift for that direction. Only the lowest and the highest modes are listed, and … stands for the rest.", "Wavevectors q are in the reciprocal axes of the conventional cell.", "The remaining notes are on the crystal's structure and ground state.", "The gap in r²SCAN+rVV10 is typically 20 to 30% too narrow, by our tests."], "structure": {"cell": {"a": 13.477, "b": 8.309, "c": 12.817, "beta": 105.93}, "sites": [["N", "8f", 0.1903, 0.0529, 0.0237], ["H", "8f", 0.1309, 0.0976, 0.0514], ["H", "8f", 0.1626, 0.0418, 0.4722], ["H", "8f", 0.1711, 0.21, 0.8922], ["H", "8f", 0.2039, 0.3772, 0.0598], ["H", "8f", 0.247, 0.0067, 0.0885], ["Zn", "4e", 0, 0.9935, 0.25], ["Zn", "8f", 0.0396, 0.377, 0.405], ["C", "8f", 0.2323, 0.1773, 0.9642], ["S", "8f", 0.0683, 0.289, 0.6321], ["S", "8f", 0.165, 0.2454, 0.2618], ["O", "8f", 0.0238, 0.117, 0.6253], ["O", "8f", 0.0285, 0.391, 0.9201], ["O", "8f", 0.0837, 0.2464, 0.15], ["O", "8f", 0.1258, 0.2906, 0.5436], ["O", "8f", 0.1283, 0.1068, 0.3222], ["O", "8f", 0.142, 0.3972, 0.3192]], "relaxed_in": "r²SCAN+rVV10", "starting_structure": "a measured one from the Crystallography Open Database"}, "values": {"has_imaginary_modes": false, "highest_frequency_cm-1": 3339, "optical_frequencies_at_gamma_cm-1": [48, 54, 60, 63, 63, 70, 71, 72, 72, 78, 82, 83, 89, 90, 93, 95, 97, 103, 107, 109, 111, 113, 115, 116, 117, 123, 125, 126, 126, 133, 135, 136, 137, 139, 142, 142, 146, 151, 152, 163, 164, 169, 170, 170, 180, 182, 184, 193, 194, 223, 223, 224, 228, 251, 251, 252, 258, 266, 268, 273, 274, 280, 284, 284, 290, 295, 299, 319, 322, 323, 323, 338, 339, 350, 354, 361, 363, 364, 367, 403, 407, 408, 411, 456, 459, 489, 491, 494, 495, 496, 499, 499, 501, 536, 537, 539, 540, 543, 544, 546, 548, 611, 613, 626, 626, 660, 662, 665, 666, 784, 785, 862, 875, 879, 888, 892, 893, 897, 903, 904, 904, 908, 909, 918, 920, 937, 939, 942, 943, 947, 948, 950, 957, 960, 970, 970, 973, 978, 998, 1021, 1022, 1051, 1052, 1060, 1064, 1064, 1066, 1218, 1219, 1272, 1273, 1362, 1363, 1368, 1369, 1374, 1374, 1438, 1438, 1479, 1479, 1489, 1489, 1510, 1511, 1511, 1512, 1643, 1643, 1646, 1646, 1657, 1658, 1662, 1662, 3074, 3074, 3090, 3090, 3134, 3134, 3153, 3153, 3184, 3189, 3190, 3192, 3295, 3299, 3301, 3301, 3321, 3322, 3326, 3333], "highest_longitudinal_frequency_at_gamma_cm-1": 3339, "frequencies_at_zone_boundary_cm-1": {"q = (0, 0, 1/2)": [30, 30, 35, 35, 51, 51, 60, 60, 71, 71, 76, 76, 79, 79, 82, 82, 92, 92, 96, 96, 109, 109, 111, 111, 115, 115, 120, 120, 123, 123, 124, 124, 133, 133, 139, 139, 140, 140, 144, 144, 149, 149, 164, 164, 166, 166, 180, 180, 191, 191, 196, 196, 223, 223, 226, 226, 251, 251, 257, 257, 266, 266, 273, 273, 285, 285, 291, 291, 303, 303, 319, 319, 324, 324, 340, 340, 351, 351, 364, 364, 370, 370, 406, 406, 410, 410, 458, 458, 490, 490, 495, 495, 498, 498, 500, 500, 538, 538, 540, 540, 544, 544, 548, 548, 612, 612, 626, 626, 662, 662, 669, 669, 785, 785, 867, 867, 885, 885, 896, 896, 902, 902, 904, 904, 915, 915, 923, 923, 938, 938, 946, 946, 949, 949, 958, 958, 966, 966, 971, 971, 996, 996, 1022, 1022, 1052, 1052, 1064, 1064, 1065, 1065, 1218, 1218, 1273, 1273, 1362, 1362, 1368, 1368, 1374, 1374, 1438, 1438, 1479, 1479, 1490, 1490, 1510, 1510, 1512, 1512, 1644, 1644, 1646, 1646, 1658, 1658, 1662, 1662, 3074, 3074, 3090, 3090, 3134, 3134, 3153, 3153, 3189, 3189, 3192, 3192, 3297, 3297, 3301, 3301, 3324, 3324, 3332, 3332], "q = (1, 0, 0)": [33, 35, 47, 60, 61, 64, 65, 69, 72, 72, 75, 78, 78, 81, 87, 90, 90, 90, 94, 99, 100, 100, 104, 104, 107, 115, 117, 122, 126, 126, 130, 130, 132, 135, 135, 138, 139, 139, 145, 152, 156, 161, 164, 165, 165, 168, 174, 177, 184, 184, 192, 192, 217, 220, 228, 229, 250, 252, 253, 256, 262, 268, 278, 278, 278, 281, 287, 288, 290, 299, 318, 321, 324, 325, 333, 339, 355, 356, 356, 360, 371, 374, 403, 408, 409, 409, 457, 461, 491, 491, 493, 495, 496, 498, 500, 501, 536, 537, 541, 542, 542, 546, 547, 548, 614, 615, 626, 629, 660, 660, 664, 667, 784, 784, 867, 872, 874, 888, 889, 893, 900, 901, 901, 902, 906, 911, 919, 931, 937, 943, 944, 949, 949, 957, 959, 960, 961, 972, 974, 976, 981, 986, 1020, 1022, 1052, 1053, 1059, 1064, 1065, 1065, 1218, 1219, 1273, 1275, 1362, 1363, 1368, 1368, 1374, 1374, 1438, 1438, 1478, 1480, 1489, 1489, 1510, 1511, 1512, 1515, 1643, 1645, 1645, 1646, 1659, 1660, 1661, 1661, 3074, 3074, 3090, 3090, 3134, 3134, 3153, 3153, 3185, 3189, 3190, 3193, 3295, 3301, 3302, 3309, 3321, 3323, 3326, 3332], "q = (1/2, 1/2, 1/2)": [39, 43, 51, 52, 56, 58, 61, 62, 68, 71, 74, 75, 80, 82, 84, 84, 86, 97, 99, 100, 102, 104, 105, 109, 112, 113, 116, 119, 120, 120, 124, 128, 131, 132, 135, 139, 139, 142, 146, 146, 154, 160, 160, 164, 169, 169, 170, 174, 176, 186, 201, 203, 221, 224, 230, 234, 246, 247, 253, 255, 268, 273, 273, 275, 277, 286, 287, 293, 293, 295, 319, 323, 323, 326, 337, 338, 354, 355, 360, 361, 366, 369, 406, 407, 408, 409, 456, 458, 490, 492, 495, 496, 497, 498, 501, 502, 536, 537, 540, 540, 545, 545, 548, 549, 612, 614, 626, 626, 660, 661, 663, 666, 784, 785, 869, 877, 881, 884, 885, 893, 898, 902, 906, 908, 909, 919, 926, 937, 939, 940, 945, 949, 950, 952, 958, 963, 964, 970, 974, 982, 985, 986, 1020, 1022, 1047, 1048, 1060, 1064, 1064, 1065, 1219, 1220, 1273, 1274, 1362, 1363, 1368, 1369, 1374, 1374, 1439, 1439, 1478, 1479, 1489, 1489, 1510, 1512, 1512, 1516, 1643, 1643, 1644, 1647, 1657, 1659, 1662, 1664, 3074, 3074, 3090, 3090, 3134, 3134, 3153, 3153, 3184, 3187, 3192, 3196, 3295, 3296, 3303, 3304, 3324, 3324, 3329, 3330], "q = (1/2, 1/2, 0)": [39, 42, 50, 52, 54, 60, 63, 64, 67, 73, 78, 79, 80, 80, 85, 87, 88, 91, 93, 95, 101, 104, 106, 107, 109, 112, 116, 117, 119, 122, 124, 127, 128, 135, 136, 142, 143, 147, 148, 151, 153, 156, 160, 163, 166, 167, 172, 175, 176, 185, 200, 203, 221, 224, 231, 233, 246, 247, 254, 254, 270, 272, 272, 274, 278, 285, 288, 292, 292, 296, 319, 322, 325, 326, 333, 342, 353, 356, 360, 361, 364, 371, 406, 406, 408, 411, 457, 459, 489, 493, 494, 495, 496, 500, 500, 503, 536, 537, 539, 540, 546, 546, 547, 550, 613, 613, 626, 626, 660, 661, 664, 665, 784, 785, 869, 874, 881, 883, 890, 890, 901, 904, 905, 908, 914, 915, 922, 932, 941, 943, 945, 948, 951, 954, 961, 961, 964, 970, 973, 979, 986, 986, 1021, 1021, 1047, 1048, 1062, 1062, 1064, 1065, 1220, 1220, 1273, 1274, 1362, 1363, 1368, 1369, 1374, 1374, 1439, 1439, 1478, 1479, 1489, 1489, 1511, 1511, 1513, 1516, 1643, 1644, 1644, 1647, 1657, 1659, 1662, 1664, 3074, 3074, 3090, 3090, 3134, 3134, 3153, 3153, 3185, 3186, 3193, 3196, 3295, 3295, 3303, 3305, 3321, 3322, 3327, 3336], "q = (1, 0, 1/2)": [40, 40, 52, 52, 57, 57, 66, 66, 70, 70, 80, 80, 81, 81, 87, 87, 94, 94, 97, 97, 102, 102, 103, 103, 110, 110, 120, 120, 126, 126, 132, 132, 133, 133, 133, 133, 143, 143, 150, 150, 152, 152, 162, 162, 169, 169, 179, 179, 182, 182, 193, 193, 218, 218, 229, 229, 252, 252, 256, 256, 262, 262, 277, 277, 282, 282, 286, 286, 295, 295, 318, 318, 326, 326, 336, 336, 352, 352, 362, 362, 372, 372, 406, 406, 409, 409, 459, 459, 491, 491, 495, 495, 499, 499, 499, 499, 536, 536, 541, 541, 544, 544, 548, 548, 614, 614, 628, 628, 660, 660, 665, 665, 784, 784, 870, 870, 885, 885, 888, 888, 895, 895, 908, 908, 914, 914, 917, 917, 943, 943, 946, 946, 953, 953, 960, 960, 965, 965, 976, 976, 983, 983, 1021, 1021, 1053, 1053, 1062, 1062, 1065, 1065, 1218, 1218, 1274, 1274, 1363, 1363, 1368, 1368, 1374, 1374, 1438, 1438, 1479, 1479, 1489, 1489, 1510, 1510, 1514, 1514, 1644, 1644, 1645, 1645, 1660, 1660, 1661, 1661, 3074, 3074, 3090, 3090, 3134, 3134, 3153, 3153, 3186, 3186, 3192, 3192, 3299, 3299, 3302, 3302, 3324, 3324, 3329, 3329]}, "dispersion_cm-1": {"(ζ, 0, 0)": {"ζ = 0": [0, 0, 0, 48, 54, 60, 63, 63, 70, 71, 71, 72, 78, 82, 83, 89, 90, 93, "…", 3308, 3321, 3322, 3326, 3333], "ζ = 1/2*": [25, 26, 43, 46, 57, 59, 64, 67, 71, 72, 74, 77, 78, 79, 85, "…", 3309, 3321, 3322, 3326, 3332], "ζ = 1": [33, 35, 47, 60, 61, 64, 65, 69, 72, 72, 75, 79, 79, 81, 87, 90, 90, "…", 3309, 3321, 3323, 3326, 3332]}, "(0, ζ, 0)": {"ζ = 0": [0, 0, 0, 48, 55, 60, 63, 63, 70, 71, 71, 73, 78, 83, 83, 89, 90, "…", 3301, 3321, 3322, 3326, 3339], "ζ = 1/2*": [31, 42, 50, 53, 58, 62, 64, 65, 66, 72, 73, 78, 81, 84, 85, "…", 3306, 3321, 3323, 3327, 3336], "ζ = 1": [33, 35, 47, 60, 61, 64, 65, 69, 72, 72, 75, 79, 79, 81, 87, 90, 90, "…", 3309, 3321, 3323, 3326, 3332]}, "(0, 0, ζ)": {"ζ = 0": [0, 0, 0, 48, 54, 60, 63, 63, 70, 71, 71, 77, 78, 82, 83, 89, 90, 94, "…", 3301, 3321, 3326, 3331, 3333], "ζ = 1/4*": [15, 18, 26, 43, 51, 54, 64, 65, 68, 71, 72, 78, 79, 80, 83, "…", 3302, 3322, 3326, 3331, 3332], "ζ = 1/2": [30, 30, 35, 35, 51, 51, 60, 60, 71, 71, 76, 76, 79, 79, 82, 82, 92, 92, 96, 96, 109, 109, 111, 111, 115, 115, 120, 120, 123, 123, "…", 3192, 3192, 3297, 3297, 3301, 3301, 3324, 3324, 3331, 3331]}}, "density_of_states": {"bin_width_cm-1": 200, "percent_of_modes": [26, 16, 11, 5, 14, 4, 5, 5, 4, 0, 0, 0, 0, 0, 0, 6, 4]}, "mean_frequency_cm-1": 870, "mean_frequency_by_element_cm-1": {"N": 716, "H": 1766, "Zn": 173, "C": 831, "S": 496, "O": 454}, "debye_temperature_of_the_mean_frequency_K": 1669, "widest_gap_cm-1": 1410, "branch_groups": [{"branches": 52, "range_cm-1": [0, 203], "kinetic_energy_percent": {"O": 42, "Zn": 23, "S": 15}}, {"branches": 4, "range_cm-1": [217, 234], "kinetic_energy_percent": {"H": 39, "N": 30, "C": 17}}, {"branches": 14, "range_cm-1": [246, 307], "kinetic_energy_percent": {"O": 54, "Zn": 19, "S": 12}}, {"branches": 4, "range_cm-1": [318, 326], "kinetic_energy_percent": {"O": 58, "Zn": 19, "S": 17}}, {"branches": 2, "range_cm-1": [333, 343], "kinetic_energy_percent": {"O": 53, "S": 27, "Zn": 14}}, {"branches": 6, "range_cm-1": [350, 374], "kinetic_energy_percent": {"O": 47, "Zn": 26, "S": 23}}, {"branches": 4, "range_cm-1": [403, 411], "kinetic_energy_percent": {"H": 85}}, {"branches": 2, "range_cm-1": [456, 461], "kinetic_energy_percent": {"N": 53, "H": 28, "C": 15}}, {"branches": 8, "range_cm-1": [489, 504], "kinetic_energy_percent": {"O": 87}}, {"branches": 8, "range_cm-1": [536, 550], "kinetic_energy_percent": {"O": 86, "S": 10}}, {"branches": 4, "range_cm-1": [611, 629], "kinetic_energy_percent": {"O": 71, "S": 29}}, {"branches": 4, "range_cm-1": [659, 673], "kinetic_energy_percent": {"O": 69, "S": 29}}, {"branches": 2, "range_cm-1": [784, 788], "kinetic_energy_percent": {"H": 91}}, {"branches": 28, "range_cm-1": [862, 998], "kinetic_energy_percent": {"O": 56, "S": 28, "H": 10}}, {"branches": 2, "range_cm-1": [1020, 1023], "kinetic_energy_percent": {"C": 47, "N": 37, "H": 13}}, {"branches": 6, "range_cm-1": [1047, 1066], "kinetic_energy_percent": {"H": 66, "C": 18, "N": 13}}, {"branches": 2, "range_cm-1": [1217, 1220], "kinetic_energy_percent": {"H": 51, "C": 36, "N": 12}}, {"branches": 2, "range_cm-1": [1272, 1275], "kinetic_energy_percent": {"H": 62, "C": 31}}, {"branches": 6, "range_cm-1": [1362, 1374], "kinetic_energy_percent": {"H": 83}}, {"branches": 2, "range_cm-1": [1438, 1439], "kinetic_energy_percent": {"H": 66, "C": 32}}, {"branches": 2, "range_cm-1": [1478, 1480], "kinetic_energy_percent": {"H": 93}}, {"branches": 2, "range_cm-1": [1489, 1490], "kinetic_energy_percent": {"H": 93}}, {"branches": 4, "range_cm-1": [1510, 1516], "kinetic_energy_percent": {"H": 86, "N": 13}}, {"branches": 4, "range_cm-1": [1642, 1647], "kinetic_energy_percent": {"H": 97}}, {"branches": 4, "range_cm-1": [1657, 1664], "kinetic_energy_percent": {"H": 97}}, {"branches": 2, "range_cm-1": [3074, 3074], "kinetic_energy_percent": {"H": 95}}, {"branches": 2, "range_cm-1": [3090, 3090], "kinetic_energy_percent": {"H": 95}}, {"branches": 2, "range_cm-1": [3134, 3134], "kinetic_energy_percent": {"H": 90}}, {"branches": 2, "range_cm-1": [3153, 3153], "kinetic_energy_percent": {"H": 90}}, {"branches": 4, "range_cm-1": [3184, 3197], "kinetic_energy_percent": {"H": 94}}, {"branches": 4, "range_cm-1": [3294, 3309], "kinetic_energy_percent": {"H": 94}}, {"branches": 4, "range_cm-1": [3321, 3339], "kinetic_energy_percent": {"H": 91}}], "zero_point_energy_meV_per_atom": 161.8, "vibrational_free_energy_meV_per_atom": {"50 K": 162, "100 K": 160, "200 K": 152, "298 K": 138, "600 K": 72, "1000 K": -58}, "vibrational_entropy_J_per_K_mol_atoms": {"50 K": 1.7, "100 K": 4.9, "200 K": 10.7, "298 K": 15.3, "600 K": 26.2, "1000 K": 36.2}, "isochoric_heat_capacity_J_per_K_mol_atoms": {"50 K": 3.1, "100 K": 6.4, "200 K": 10.3, "298 K": 13.0, "600 K": 18.0, "1000 K": 21.0}, "isochoric_specific_heat_at_298_K_J_per_g_K": 0.743, "mean_on_site_force_constant_N_per_m": {"N": 988, "H": 251, "Zn": 179, "C": 856, "S": 694, "O": 285}, "rms_displacement_along_one_axis_at_298_K_Å": {"N": 0.136, "H": 0.195, "Zn": 0.129, "C": 0.128, "S": 0.121, "O": 0.146}, "rms_displacement_along_one_axis_at_0_K_Å": {"N": 0.07, "H": 0.138, "Zn": 0.05, "C": 0.068, "S": 0.051, "O": 0.069}, "rms_displacement_by_axis_at_298_K_Å": {"N": {"a": 0.143, "b": 0.127, "c": 0.14}, "H": {"a": 0.201, "b": 0.189, "c": 0.196}, "Zn": {"a": 0.138, "b": 0.12, "c": 0.131}, "C": {"a": 0.135, "b": 0.126, "c": 0.123}, "S": {"a": 0.124, "b": 0.126, "c": 0.114}, "O": {"a": 0.158, "b": 0.138, "c": 0.143}}}, "ground_state": {"method": "r²SCAN+rVV10", "program": "dft", "energy_above_hull_meV_per_atom": 151, "magnetic_order": "none"}, "notes_on_the_results": {"notes": ["The zone's boundary is listed only where a wave doubles the cell. The softest mode there has 36% of its kinetic energy on Zn, 34% on O and 21% on S, and moves the atoms mostly along a."]}, "run_times": {"this_property": ["r²SCAN+rVV10 single point, 449 runs: from 10 s (66 atoms, 24 k-points) to 2.4 min (132 atoms, 12 k-points) on 16 vCPUs, summing to 5.8 h.", "r²SCAN DFPT permittivity and Born charges with their ground state (66 atoms, 18 k-points, further k-points of its own for the field's response): 53 s on 16 vCPUs (Intel Xeon).", "phonopy, phonon spectrum and thermal properties from given force constants (66 atoms): 20 s on 4 vCPUs (AMD EPYC).", "phonopy, phonon density of states from given force constants (66 atoms): 7 s on 4 vCPUs (AMD EPYC).", "phonopy, phonon dispersion from given force constants (66 atoms): 3 s on 4 vCPUs (AMD EPYC).", "Together these used 93 vCPU-hours."]}}